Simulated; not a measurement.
{"formula": "AgMn2InSe4", "space_group": "I-42m", "property": "dielectric response", "method": {"name": "r²SCAN+rVV10 finite displacements for the vibrations and the Born charges, by forces and Berry phases, and HSE06 perturbation theory for the electronic permittivity, at 0 K, in its magnetic order", "program": "dft", "known_error": "In our tests of this method on magnetic insulators in which HSE06 gave a value, most of them with a U, the electronic permittivity was typically 5% from the measured one (12 crystals, whose mean errors reached 10%), and the static one typically 7% (15, many measured at room temperature, whose mean errors reached 21%)."}, "notes": ["The indices and the reflectance, at normal incidence, hold well below the gap and above the vibrations, and the polarisability is by Clausius and Mossotti's relation. A single permittivity is a mean over directions, and the single index and the reflectance follow from the mean electronic permittivity. The principal indices are listed lowest first, and the birefringence is their spread.", "Tensors have x along a and y in the plane of a and b, and a Born tensor is that of the atom at its site's listed position, with a row for each direction of the field.", "The listed frequencies are harmonic, at Γ and transverse, with each degenerate set given once. Stability away from Γ wasn't calculated.", "The static permittivity is for a cell that keeps its shape, so it leaves out any part from a piezoelectric strain.", "The remaining notes are on the crystal's structure and ground state.", "Without a U, the gap in r²SCAN+rVV10 of a compound with moments on an open d shell can be several times too narrow.", "r²SCAN+rVV10 can choose the wrong magnetic order, or give one to a crystal that really has none."], "values": {"static_permittivity": 8.74, "electronic_permittivity": 6.07, "ionic_permittivity": 2.67, "refractive_index": 2.46, "principal_refractive_indices": [2.461, 2.466, 2.466], "birefringence": 0.005, "reflectance_below_the_gap": 0.179, "electronic_polarisability_Å3_per_formula_unit": 31.2, "static_permittivity_tensor": [[8.56, 0, 0], [0, 8.56, 0], [0, 0, 9.1]], "electronic_permittivity_tensor": [[6.08, 0, 0], [0, 6.08, 0], [0, 0, 6.06]], "born_charges_e": [{"site": "Ag", "mean": 1.08, "tensor": [[1.11, 0, 0], [0, 1.11, 0], [0, 0, 1.04]]}, {"site": "Mn", "mean": 1.9, "tensor": [[1.95, 0.18, 0], [-0.18, 1.95, 0], [0, 0, 1.8]]}, {"site": "In", "mean": 2.86, "tensor": [[2.72, 0, 0], [0, 2.72, 0], [0, 0, 3.15]]}, {"site": "Se", "mean": -1.93, "tensor": [[-1.93, 0.18, 0.3], [0.18, -1.93, 0.3], [0.16, 0.16, -1.95]]}], "infrared_active_frequencies_cm-1": [36, 48, 70, 137, 142, 197, 201, 216, 217, 225], "permittivity_that_each_adds": [0.09, 0.14, 0.05, 0.16, 0.29, 0.57, 0.21, 0.15, 0.37, 0.63], "other_optical_frequencies_cm-1": [74, 157, 170, 184, 220], "highest_polar_longitudinal_frequency_cm-1": 251}, "structure": {"cell": {"a": 5.967, "c": 11.672}, "sites": [["Ag", "2a", 0, 0, 0], ["Mn", "4d", 0, 0.5, 0.25], ["In", "2b", 0, 0, 0.5], ["Se", "8i", 0.2469, 0.2469, 0.368]], "relaxed_in": "r²SCAN+rVV10", "starting_structure": "a guess, made by putting other elements into another crystal's structure, and relaxing or resizing it with learned potentials"}, "ground_state": {"method": "r²SCAN+rVV10", "program": "dft", "energy_above_hull_meV_per_atom": 13, "magnetic_order": "antiferromagnetic"}, "notes_on_the_results": {"notes": ["Perturbation theory here doesn't take r²SCAN with spin, so the electronic permittivity is HSE06's, on the same structure. The DFT code puts the error of ε∞ from its k-points at 0.11, or 1.8% of its mean, which is within the 5% that we allow.", "Of the 2.67 that the ions add to the mean permittivity, 0.63 comes from the vibration at 225 cm⁻¹ (kinetic energy 54% Mn and 46% Se), 0.57 from that at 197 cm⁻¹ (40% Se, 35% In and 25% Mn) and 0.37 from that at 217 cm⁻¹ (64% Se and 27% In). The lowest vibration that adds 0.1 or more is at 48 cm⁻¹ (50% Ag, 26% In and 23% Se), and adds 0.14. The polar vibrations' mean frequency, weighted by what each adds and taken over inverse squares, is 137 cm⁻¹. That leaves out those under 48 cm⁻¹, which together add only 0.09.", "The lowest optical vibration's kinetic energy is 43% Ag, 37% Se and 20% Mn, and the highest one's 54% Mn and 46% Se.", "For comparison, the crystal was relaxed again and calculated wholly in PBEsol, with a U of 3.9 eV on Mn, without dispersion forces. Its volume there is 1.5% larger. Its gap on the k-mesh is then 1.03 eV. That gives a mean electronic permittivity of 7.46 and a static one of 10.0, with the lowest vibration at 38 cm⁻¹. That relaxation, and any run in PBEsol with phonons or Berry phases, count in this record's times, but not in its values."]}, "run_times": {"this_property": ["r²SCAN+rVV10 finite-difference Γ-point phonons with their ground state (8 atoms, 75 k-points, spin-polarised): 1.7 min on 16 vCPUs (AMD EPYC).", "r²SCAN+rVV10 single point with Berry-phase polarisation (8 atoms, 5×5×5 k-mesh, spin-polarised): 17 s on 4 vCPUs (AMD EPYC).", "r²SCAN+rVV10 single point with Berry-phase polarisation, 10 runs (8 atoms, 5×5×5 k-mesh, spin-polarised): 9 to 20 s each on 16 vCPUs (AMD EPYC), summing to 2.5 min.", "HSE06 single point (8 atoms, 3×3×3 k-mesh, spin-polarised): 22 s on 16 vCPUs (AMD EPYC).", "HSE06 DFPT permittivity and Born charges with their ground state (8 atoms, 3×3×3 k-mesh, 6×6×6 k-mesh for the field's response in a reduced basis, 2×2×2 k-mesh for the exact exchange in that response, spin-polarised): 21 min on 32 vCPUs (AMD EPYC).", "PBEsol+U single point, 2 runs (8 atoms, spin-polarised): 11 s (75 k-points) and 21 s (200 k-points) on 4 vCPUs (AMD EPYC).", "PBEsol+U relaxation (8 atoms, 75 k-points, spin-polarised, 5 steps): 18 s on 4 vCPUs (AMD EPYC).", "PBEsol+U single point with band energies, 2 runs (8 atoms, 200 k-points, spin-polarised): 21 s (bands at 3 k-points) and 39 s (bands at 62 k-points) on 4 vCPUs (AMD EPYC).", "PBEsol+U DFPT Γ-point phonons, permittivity and Born charges with their ground state (8 atoms, 147 k-points, 245-point k-mesh for the density and further k-points of its own for the field's response, spin-polarised): 2.9 min on 16 vCPUs (AMD EPYC).", "Together these used 13 vCPU-hours."]}}